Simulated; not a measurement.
{"material": "amorphous Hf₃₉Zr₃₂Al₂₉ oxide", "family": "amorphous high-κ oxides", "design": {"base": "Hf", "second": "Al", "second_percent": 29, "third": "Zr", "third_percent": 32, "fourth": null, "fourth_percent": 0, "nitrogen": 0}, "nominal_atomic_percent": {"Al": 10.16, "Hf": 13.66, "O": 64.97, "Zr": 11.21}, "method": "One cell of this glass, which learned potentials quenched from the melt and DFT then relaxed. One cell's values scatter about the glass's. Springs kept the hot anions from pairing. So fast a quench leaves more disorder than a real glass has, and the composition may really crystallise or unmix. VASP then calculated the cells in r²SCAN+rVV10 at one k-point, without spin. A cell counts as relaxed if no force is over 0.15 eV/Å. A learned potential proposes how the ions follow a strain or a field, and directions in which it slides are pinned. That can leave one cell's modulus a fifth too high. The moduli are Voigt's averages, an upper bound. Neighbours are counted within 1.32 times the cation's usual distance to its three nearest anions, and their means are over the cations. The mean bond length averages each kind of bond's median. The formation energy is from the elements' crystals and molecules, whose runs had their own cutoff and k-meshes, with no correction. The electrons' responses are plain r²SCAN's. The spectrum is of independent electrons on a finer mesh, with the empty bands raised by HSE06's shift. Tauc's line is fitted where α is 30,000 to 200,000 per cm, and no gap is given where it ends well below the cells' lowest transitions. The index is at 633 nm, from ε∞ in a finite field, with that spectrum's dispersion.", "check_against_measurements": {"summary": "Against measurements on dense films and bulk glasses of oxides and oxynitrides, this method's mean error, and its root-mean-square error in a change, were: density 1% low and 5% (45 cases); Young's modulus 18% low and 21% (29 cases); index 1% high and 3% (34 cases); dielectric constant κ 3% low and 37% (76 cases); Tauc gap 13% low and 23% (31 cases, and 1 with no value). Over amorphous materials of all sorts, they were 1% high and 2% for 50 bond lengths, and 1% high and 13% for 53 coordination numbers. No formation energy or thermal conductivity was compared.", "properties": {"density": {"bar": "met", "least_change_taken_as_resolved": "12%"}, "Young's modulus": {"bar": "missed, with an error in a change of 21% (23% among films), against a bar of 11% and 64% for predicting no change", "least_change_taken_as_resolved": "26%"}, "refractive index": {"bar": "missed, with an error in a change of 4.1% among films, against a bar of 3.5% and 19% for predicting no change", "least_change_taken_as_resolved": "7%"}, "dielectric constant κ": {"bar": "missed, with an error in a change of 37% (45% among films), against a bar of 15% and 90% for predicting no change", "least_change_taken_as_resolved": "57%"}, "Tauc gap": {"bar": "missed, with an error in a change of 23%, against a bar of 9% and 39% for predicting no change", "least_change_taken_as_resolved": "26%"}, "mean bond length": {"bar": "missed, with an error in a change of 2.7% among films, against a bar of 2% and 22% for predicting no change", "least_change_taken_as_resolved": "4%"}, "mean coordination number": {"bar": "missed, with an error in a change of 13% (15% among films), against a bar of 10% and 69% for predicting no change", "least_change_taken_as_resolved": "17%"}}}, "known_limit": "In the comparison with measurements, five of nine films with much La or Zr had a calculated κ of 1.6 to 1.8 times the measured one, though two of LaLuO₃ had a third too little. So a rise in κ that comes from adding either may not be real.", "atoms_in_the_cell": {"Al": 10, "Hf": 13, "O": 63, "Zr": 11}, "density_g_per_cm3": 6.619, "youngs_modulus_gpa": 128.935, "mean_coordination": 5.912, "mean_bond_length_angstrom": 2.046, "formation_energy_ev_per_atom": -3.562, "bulk_modulus_gpa": 103.069, "shear_modulus_gpa": 49.916, "failures": [], "structure_from_the_learned_potential": {"cubic_cell_side_angstrom": 10.521, "positions_angstrom": {"Al": [[1.236, 9.874, 5.421], [4.725, 2.422, 3.499], [4.176, 6.263, 8.349], [3.978, 6.268, 4.352], [6.971, 7.152, 0.715], [4.177, 1.839, 0.746], [6.858, 0.214, 2.932], [10.291, 8.2, 0.682], [9.126, 2.916, 2.113], [6.425, 10.145, 0.123]], "Hf": [[8.703, 6.81, 8.786], [1.126, 5.413, 9.437], [4.062, 9.108, 6.401], [7.801, 2.347, 5.177], [6.083, 4.205, 9.414], [6.252, 8.128, 3.959], [1.406, 2.765, 0.975], [6.903, 5.091, 2.919], [1.311, 6.006, 6.227], [4.047, 4.909, 1.327], [0.06, 0.448, 2.937], [4.185, 3.576, 6.558], [0.909, 2.777, 5.746]], "O": [[8.067, 7.324, 5.061], [0.547, 4.383, 7.254], [2.401, 2.509, 7.148], [7.666, 7.139, 2.544], [1.702, 0.949, 2.084], [6.002, 8.88, 5.816], [5.21, 4.048, 2.985], [4.88, 0.38, 10.391], [9.712, 9.389, 2.0], [7.341, 7.417, 7.445], [9.925, 1.701, 1.056], [8.606, 7.852, 0.05], [0.886, 3.262, 9.55], [9.485, 2.668, 6.319], [3.067, 10.288, 5.113], [5.652, 6.177, 1.637], [7.583, 0.656, 6.433], [0.135, 3.782, 2.309], [0.86, 7.387, 9.964], [0.362, 6.687, 4.505], [7.088, 5.932, 9.884], [0.15, 9.715, 10.165], [4.301, 1.095, 2.387], [4.846, 2.84, 8.374], [8.977, 1.822, 3.491], [5.394, 5.274, 7.472], [3.15, 3.148, 1.85], [3.092, 8.828, 1.304], [1.977, 8.219, 6.445], [7.298, 0.062, 9.185], [1.176, 4.386, 4.699], [7.469, 0.378, 1.275], [6.362, 1.654, 3.822], [9.252, 8.951, 8.099], [4.355, 5.493, 9.91], [4.064, 8.035, 4.34], [6.163, 2.907, 6.271], [1.225, 9.332, 3.624], [4.73, 0.144, 7.435], [3.747, 2.691, 4.897], [7.803, 9.592, 3.945], [4.249, 7.984, 8.263], [8.269, 4.983, 7.522], [0.016, 6.813, 7.623], [0.746, 1.076, 4.746], [9.673, 5.129, 9.609], [5.747, 6.127, 4.537], [10.012, 1.439, 8.776], [2.714, 1.705, 10.267], [3.338, 5.455, 5.75], [3.054, 5.873, 2.926], [2.514, 5.837, 8.049], [1.897, 5.021, 0.762], [0.976, 0.029, 7.116], [9.941, 9.212, 5.369], [7.545, 2.83, 8.984], [10.495, 6.97, 2.01], [2.434, 9.856, 8.982], [5.505, 9.544, 2.786], [5.916, 8.489, 0.135], [7.799, 4.395, 4.655], [7.894, 3.988, 1.675], [5.244, 3.269, 0.444]], "Zr": [[1.044, 5.511, 2.882], [9.473, 3.461, 8.344], [3.267, 9.881, 3.011], [9.128, 0.356, 10.171], [1.654, 1.285, 8.592], [9.54, 8.031, 3.64], [6.22, 1.331, 7.87], [0.766, 8.718, 8.197], [3.896, 9.094, 10.078], [8.132, 9.143, 6.367], [7.108, 5.796, 6.198]]}}, "structure_relaxed_by_dft": {"cubic_cell_side_angstrom": 10.49, "positions_angstrom": {"Al": [[1.23, 9.852, 5.368], [4.616, 2.455, 3.382], [4.124, 6.276, 8.294], [3.974, 6.222, 4.39], [6.925, 7.171, 0.783], [4.283, 1.849, 0.638], [6.822, 0.244, 2.916], [10.223, 8.161, 0.707], [9.106, 2.856, 2.051], [6.445, 10.103, 0.096]], "Hf": [[8.753, 6.772, 8.889], [1.121, 5.27, 9.417], [4.038, 9.099, 6.333], [7.747, 2.324, 5.151], [6.141, 4.257, 9.294], [6.238, 8.103, 3.967], [1.467, 2.689, 1.022], [6.923, 5.083, 2.954], [1.252, 6.012, 6.214], [4.077, 4.919, 1.322], [0.037, 0.44, 2.897], [4.182, 3.537, 6.513], [0.918, 2.752, 5.739]], "O": [[8.055, 7.324, 5.073], [0.57, 4.382, 7.317], [2.41, 2.524, 7.143], [7.673, 7.111, 2.565], [1.76, 0.913, 2.117], [5.996, 8.831, 5.844], [5.228, 4.07, 2.98], [4.949, 0.425, 10.201], [9.645, 9.348, 2.003], [7.432, 7.416, 7.501], [9.95, 1.623, 1.044], [8.504, 7.969, 0.084], [0.894, 3.18, 9.565], [9.456, 2.682, 6.304], [3.056, 10.272, 5.008], [5.613, 6.234, 1.727], [7.556, 0.668, 6.428], [0.149, 3.722, 2.292], [0.46, 7.222, 9.804], [0.382, 6.673, 4.471], [7.11, 5.936, 9.967], [0.273, 9.628, 10.2], [4.368, 1.079, 2.248], [4.836, 2.857, 8.363], [8.912, 1.787, 3.452], [5.361, 5.288, 7.446], [3.191, 3.147, 1.944], [3.089, 8.801, 1.22], [1.957, 8.216, 6.368], [7.284, 10.461, 9.095], [1.13, 4.38, 4.713], [7.458, 0.381, 1.253], [6.293, 1.685, 3.801], [9.274, 9.105, 8.163], [4.363, 5.527, 9.858], [4.065, 7.987, 4.35], [6.13, 2.873, 6.26], [1.175, 9.283, 3.59], [4.637, 0.207, 7.342], [3.694, 2.692, 4.838], [7.762, 9.584, 3.944], [4.298, 7.991, 8.174], [8.054, 4.875, 7.672], [10.323, 6.863, 7.398], [0.724, 1.09, 4.701], [9.63, 5.012, 9.589], [5.744, 6.097, 4.596], [10.01, 1.375, 8.738], [2.766, 1.687, 10.248], [3.312, 5.43, 5.809], [3.049, 5.826, 2.963], [2.395, 6.084, 8.099], [1.937, 4.979, 0.758], [1.023, 0.065, 7.052], [9.917, 9.203, 5.39], [7.505, 2.727, 9.026], [10.476, 6.934, 1.994], [2.429, 9.783, 8.908], [5.471, 9.522, 2.808], [5.865, 8.477, 0.171], [7.797, 4.398, 4.698], [7.889, 3.975, 1.694], [5.255, 3.338, 0.406]], "Zr": [[1.052, 5.467, 2.872], [9.399, 3.368, 8.33], [3.26, 9.871, 2.939], [9.136, 0.204, 10.061], [1.686, 1.262, 8.567], [9.533, 8.022, 3.658], [6.168, 1.308, 7.885], [0.75, 8.673, 8.126], [3.929, 9.084, 9.978], [8.113, 9.137, 6.401], [7.122, 5.824, 6.226]]}}, "run_times": ["melt and quench on the learned potential PET-MAD-S 1.6 (with VASP's single points, to correct its pressure), 6 runs (97 to 100 atoms): 3,409 to 7,644 s each on 4 vCPUs (AMD EPYC, Intel Xeon).", "r²SCAN+rVV10 relaxation in VASP, 6 runs (97 to 100 atoms): 330 to 1,892 s each on 16 vCPUs (AMD EPYC, Intel Xeon).", "r²SCAN response to a field in VASP, 4 runs (97 to 100 atoms): 1,641 to 1,850 s each on 16 vCPUs (AMD EPYC).", "r²SCAN+rVV10 force constants in VASP, 4 runs (97 to 100 atoms): 503 to 866 s each on 16 vCPUs (AMD EPYC, Intel Xeon).", "r²SCAN+rVV10 elastic constants in VASP, 6 runs (97 to 100 atoms): 813 to 1,381 s each on 16 vCPUs (AMD EPYC, Intel Xeon).", "HSE06 levels in VASP, 4 runs (97 to 100 atoms): 158 to 383 s each on 16 vCPUs (AMD EPYC).", "r²SCAN optical spectrum in VASP, 4 runs (97 to 100 atoms): 635 to 931 s each on 16 vCPUs (AMD EPYC, Intel Xeon)."]}